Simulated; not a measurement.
{"formula": "Pd4Se", "space_group": "P-42_1c", "property": "phonon spectrum", "method": {"name": "harmonic phonons by finite displacements in r²SCAN", "program": "The DFT code for the forces and phonopy 4.13 for the interpolation, with our own scripts for the force constants and sums", "known_error": "In our tests on crystals that r²SCAN makes metals without moments, the entropy at 298 K was typically 2% from the measured one and at worst 13% too low (13 crystals), the highest optical frequency at Γ, without any longitudinal shift, typically 4% and at worst 14% (14), and the zone's boundary wasn't tested."}, "notes": ["The force constants are from frozen waves at 6 distinct wavevectors, on a superlattice that is at least 10 Å across.", "The electrons are smeared by 0.15 eV, which weakens any anomaly that comes from the Fermi surface.", "The sums over the modes are given whether or not the crystal survives to each temperature, and leave out anharmonicity, thermal expansion and the electrons' part.", "The k-points can move a metal's low modes far: in our tests a denser mesh raised one by half in one metal, and made a large imaginary one real in another.", "An instability that the Fermi surface causes between the calculated wavevectors could be missed, as could a weak one to a uniform strain.", "The Debye temperature is that of a Debye spectrum with the same mean frequency, and can lie far from the usual one, which rests on the sound waves.", "The dispersion's lines are in the reciprocal axes of the conventional cell, and run from Γ up to the wave that doubles the primitive cell. A point with * is interpolated, which is least sure for the lowest branches, and can make a real mode imaginary."], "structure": {"cell": {"a": 5.272, "c": 5.691}, "sites": [["Pd", "8e", 0.1296, 0.2681, 0.3441], ["Se", "2a", 0, 0, 0]], "relaxed_in": "r²SCAN", "starting_structure": "a calculated one from the Materials Project"}, "values": {"has_imaginary_modes": false, "highest_frequency_cm-1": 221, "optical_frequencies_at_gamma_cm-1": [64, 64, 80, 92, 92, 94, 94, 101, 104, 111, 113, 113, 124, 134, 139, 147, 148, 148, 151, 164, 170, 205, 205, 213, 216, 218, 218], "frequencies_at_zone_boundary_cm-1": {"Z": [41, 41, 60, 60, 79, 79, 95, 95, 101, 101, 102, 102, 121, 121, 122, 122, 128, 128, 129, 129, 149, 149, 163, 163, 200, 200, 216, 216, 219, 219], "R": [49, 49, 64, 64, 70, 70, 75, 75, 95, 95, 111, 111, 121, 121, 131, 131, 134, 134, 138, 138, 146, 146, 162, 162, 208, 208, 213, 213, 215, 215], "X": [53, 53, 59, 59, 71, 71, 92, 92, 95, 95, 109, 109, 114, 114, 120, 120, 134, 134, 138, 138, 154, 154, 162, 162, 210, 210, 214, 214, 220, 220], "A": [56, 56, 70, 70, 90, 90, 90, 90, 100, 100, 109, 109, 109, 109, 110, 110, 140, 140, 143, 143, 143, 143, 167, 167, 212, 212, 213, 213, 213, 213], "M": [58, 58, 63, 63, 67, 67, 85, 85, 88, 88, 111, 111, 121, 121, 124, 124, 135, 135, 139, 139, 152, 152, 167, 167, 210, 210, 213, 213, 219, 219]}, "dispersion_cm-1": {"(ζ, 0, 0)": {"ζ = 0": [0, 0, 0, 64, 64, 80, 92, 92, 94, 94, 101, 104, 111, 113, 113, 124, 134, 139, 147, 148, 148, 151, 164, 170, 205, 205, 213, 216, 218, 218], "ζ = 1/4*": [30, 32, 63, 65, 68, 71, 79, 86, 92, 98, 108, 109, 109, 119, 120, 126, 130, 132, 140, 141, 153, 158, 158, 168, 206, 208, 214, 215, 218, 220], "ζ = 1/2": [53, 53, 59, 59, 71, 71, 92, 92, 95, 95, 109, 109, 114, 114, 120, 120, 134, 134, 138, 138, 154, 154, 162, 162, 210, 210, 214, 214, 220, 220]}, "(ζ, ζ, 0)": {"ζ = 0": [0, 0, 0, 64, 64, 80, 92, 92, 94, 94, 101, 104, 111, 113, 113, 124, 134, 139, 147, 148, 148, 151, 164, 170, 205, 205, 213, 216, 218, 218], "ζ = 1/4*": [39, 41, 62, 68, 73, 74, 84, 88, 89, 98, 105, 108, 110, 113, 117, 128, 129, 139, 143, 145, 149, 154, 159, 169, 207, 209, 211, 218, 218, 220], "ζ = 1/2": [58, 58, 63, 63, 67, 67, 85, 85, 88, 88, 111, 111, 121, 121, 124, 124, 135, 135, 139, 139, 152, 152, 167, 167, 210, 210, 213, 213, 219, 219]}, "(0, 0, ζ)": {"ζ = 0": [0, 0, 0, 64, 64, 80, 92, 92, 94, 94, 101, 104, 111, 113, 113, 124, 134, 139, 147, 148, 148, 151, 164, 170, 205, 205, 213, 216, 218, 218], "ζ = 1/4*": [26, 26, 59, 64, 64, 79, 87, 90, 90, 105, 105, 106, 110, 110, 118, 130, 135, 136, 142, 142, 143, 144, 161, 172, 202, 202, 214, 216, 219, 219], "ζ = 1/2": [41, 41, 60, 60, 79, 79, 95, 95, 101, 101, 102, 102, 121, 121, 122, 122, 128, 128, 129, 129, 149, 149, 163, 163, 200, 200, 216, 216, 219, 219]}}, "density_of_states": {"bin_width_cm-1": 20, "percent_of_modes": [0, 1, 7, 12, 12, 15, 15, 13, 5, 0, 19, 1]}, "mean_frequency_cm-1": 129, "mean_frequency_by_element_cm-1": {"Pd": 118, "Se": 173}, "debye_temperature_of_the_mean_frequency_K": 248, "widest_gap_cm-1": 28, "branch_groups": [{"branches": 24, "range_cm-1": [0, 172], "kinetic_energy_percent": {"Pd": 91}}, {"branches": 6, "range_cm-1": [200, 221], "kinetic_energy_percent": {"Se": 65, "Pd": 35}}], "zero_point_energy_meV_per_atom": 24.0, "vibrational_free_energy_meV_per_atom": {"50 K": 23, "100 K": 18, "200 K": -6, "298 K": -42, "600 K": -196, "1000 K": -459}, "vibrational_entropy_J_per_K_mol_atoms": {"50 K": 5.3, "100 K": 15.4, "200 K": 30.1, "298 K": 39.5, "600 K": 56.6, "1000 K": 69.3}, "isochoric_heat_capacity_J_per_K_mol_atoms": {"50 K": 10.2, "100 K": 18.6, "200 K": 23.0, "298 K": 24.0, "600 K": 24.7, "1000 K": 24.9}, "isochoric_specific_heat_at_298_K_J_per_g_K": 0.238, "mean_on_site_force_constant_N_per_m": {"Pd": 100, "Se": 155}, "rms_displacement_along_one_axis_at_298_K_Å": {"Pd": 0.094, "Se": 0.084}, "rms_displacement_along_one_axis_at_0_K_Å": {"Pd": 0.04, "Se": 0.039}, "rms_displacement_by_axis_at_298_K_Å": {"Pd": {"c": 0.093, "perpendicular to c": 0.094}, "Se": {"c": 0.084, "perpendicular to c": 0.084}}}, "measured": ["Measured: heat capacity 137 J/(mol K), or 27.4 J/(K·mol of atoms) (298.15 K, calorimetry).", "Measured: heat capacity 32.75 cal/(mol K) (298.15 K, adiabatic calorimetry).", "Measured: heat capacity 27.4 J/(K·mol of atoms) (298.15 K, calorimetry).", "Measured: standard entropy 200.1 J/(mol K) (298.15 K, adiabatic calorimetry).", "Measured: standard entropy 200.1 J/(mol K) (298.15 K, calorimetry)."], "ground_state": {"method": "r²SCAN", "program": "dft", "energy_above_hull_meV_per_atom": 0, "magnetic_order": "none"}, "notes_on_the_results": {"notes": ["The zone's boundary is listed only where a wave doubles the cell. The softest mode there has 92% of its kinetic energy on Pd, and moves the atoms mostly perpendicular to c. Pd moves furthest."]}, "run_times": {"this_property": ["r²SCAN single point (10 atoms, 768 k-points): 65 s on 4 vCPUs (AMD EPYC).", "r²SCAN single point, 36 runs: from 50 s (10 atoms, 768 k-points) to 2.4 min (20 atoms, 384 k-points) on 16 vCPUs (AMD EPYC), summing to 65 min.", "phonopy, phonon spectrum and thermal properties from given force constants (10 atoms): 2 s on 4 vCPUs (AMD EPYC).", "phonopy, phonon density of states from given force constants (10 atoms): 2 s on 4 vCPUs (AMD EPYC).", "phonopy, phonon dispersion from given force constants (10 atoms): 2 s on 4 vCPUs (AMD EPYC).", "Together these used 17 vCPU-hours."]}}